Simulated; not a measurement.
{"formula": "LaAlO3", "space_group": "R-3c", "property": "the elastic constants, and the bulk, shear and Young's moduli", "method": {"name": "small strains, starting from the crystal as relaxed in AM05", "program": "VASP 6.6.1", "run_in": "AM05", "as_run": ["VASP strained the relaxed crystal, in AM05."], "in_general": "The cell is strained slightly along each independent direction, its atoms are relaxed, and the elastic constants are read from the stresses, in the ground state's own method and magnetic order. The moduli are Hill's means for a dense polycrystal at 0 K. They say how a perfect crystal gives at first, and nothing of when it yields or breaks. Our DFT code, VASP or ABINIT gives the forces and stresses, and our own scripts fit the constants to them. Outside our DFT code they also relax the atoms, and they correct VASP's stress for its cutoff."}, "notes": ["VASP strained the relaxed crystal, in AM05."], "caution": "Some of these results are doubtful; see the notes after them.", "structure": {"cell": {"a": 5.359, "c": 13.062}, "sites": [["La", "6a", 0, 0, 0.25], ["Al", "6b", 0, 0, 0], ["O", "18e", 0.4619, 0, 0.25]], "relaxed_in": "AM05", "starting_structure": "a measured one from the Crystallography Open Database"}, "values": {"bulk_modulus_in_GPa": null, "shear_modulus_in_GPa": null, "Young's_modulus_in_GPa": null}, "notes_on_the_results": {"notes": ["Stiffness: no reliable result. Two cells with opposite strains lie on average 0.04 meV per atom lower than they would if their stress were linear in the strain, so the stresses give no reliable elastic constants. That happens where the atoms are about to shift off their places, and any strain of that kind tips them.", "A linear fit to the stresses all the same gives, in GPa, C₁₁ = 322, C₁₂ = 148, C₁₃ = 98.2, C₃₃ = 376, C₄₄ = 112, C₁₄ = 52.9 (atoms relaxed under strains of about 1%, x along a and y in the plane of a and b). Hill's mean of those gives a bulk modulus of 190 GPa and a shear modulus of 92.1 GPa. These numbers may be far off, and don't count as results."]}, "run_times": {"this_calculation": ["The learned potential PET-OMat, finite-difference Hessian to precondition DFT's relaxation, 5 runs (10 atoms): 6 to 11 s each on 4 vCPUs (AMD EPYC), summing to 47 s.", "VASP, AM05 relaxation in a fixed cell for the elastic constants, 5 runs (10 atoms, 6×6×6 k-mesh): from 43 s (1 step) to 8.2 min (10 steps) on 16 vCPUs (AMD EPYC), summing to 22 min.", "Together these used 6.0 vCPU-hours."]}}